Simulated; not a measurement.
{"formula": "C20H10F2N2O2", "space_group": "P-1", "property": "orbital make-up of the electronic states", "method": {"name": "r²SCAN+rVV10, with Löwdin's projections of the states", "program": "our DFT code", "known_error": "In our tests on 61 crystals, our DFT code and VASP agreed within 0.05 eV on a centre and 1 point on a share nine times in ten, but another choice of orbitals often changes a share by 10 to 60% of itself, and typically moves a centre by 0.1 eV, or by 0.3 for an early metal's d and 0.7 for a metal's p."}, "notes": ["Our DFT code projects the states on free atoms' orbitals, made orthogonal by Löwdin's method, and our own script averages over energy, so counts and shares are approximate.", "A shell's centre is the mean energy of the middle 80% of its filled states, over all its element's atoms, and its marks are the means around their 10% and 90% points. Its count includes its share of the bonds, so a formally empty shell has one too.", "Energies are from the valence-band top, and states are counted down to −12 eV. A shell may have gaps between its marks, so its centre is a mean and needn't be a level. Weight in a distant band can pull a mark far out, and the centre too.", "The shares of the highest filled and the lowest empty state are means over any states that are degenerate with them. Those within 0.3 eV can differ, since a flatter band nearby can outweigh that state.", "The rest of the states lies in shells that aren't named, such as most elements' outer s, or in no orbital, as between the atoms.", "The remaining notes are on the crystal's structure and ground state.", "In a crystal of molecules, the gap in r²SCAN+rVV10 was typically 35 to 45% narrower than by G₀W₀ in our tests."], "caution": "Some of these results are doubtful; see the notes after them.", "structure": {"cell": {"a": 6.849, "b": 7.443, "c": 8.296, "alpha": 108.5, "beta": 93.32, "gamma": 111.17}, "sites": [["C", "2i", 0.0596, 0.1546, 0.4293], ["C", "2i", 0.1539, 0.9564, 0.5742], ["C", "2i", 0.2147, 0.1098, 0.5039], ["C", "2i", 0.2203, 0.8485, 0.0526], ["C", "2i", 0.2322, 0.9234, 0.9203], ["C", "2i", 0.2595, 0.5975, 0.1671], ["C", "2i", 0.262, 0.6718, 0.029], ["C", "2i", 0.2844, 0.8288, 0.7645], ["C", "2i", 0.3116, 0.5728, 0.873], ["C", "2i", 0.3233, 0.6523, 0.7423], ["H", "2i", 0.106, 0.2756, 0.3756], ["H", "2i", 0.1834, 0.9278, 0.1728], ["H", "2i", 0.3405, 0.4346, 0.8548], ["H", "2i", 0.3829, 0.1936, 0.5095], ["H", "2i", 0.3623, 0.5795, 0.6207], ["O", "2i", 0.316, 0.9148, 0.6409], ["N", "2i", 0.263, 0.5391, 0.2805], ["F", "2i", 0.2003, 0.0967, 0.9431]], "relaxed_in": "r²SCAN+rVV10", "starting_structure": "a measured one from the Crystallography Open Database"}, "values": {"filled_shells": {"C 2p": {"electrons_per_atom": 2.6, "centre_eV": -5.3, "lower_mark_eV": -10.1, "upper_mark_eV": -1.3}, "H 1s": {"electrons_per_atom": 0.7, "centre_eV": -6.28, "lower_mark_eV": -10.3, "upper_mark_eV": -3.7}, "O 2p": {"electrons_per_atom": 4.1, "centre_eV": -5.15, "lower_mark_eV": -9.3, "upper_mark_eV": -1.4}, "N 2p": {"electrons_per_atom": 3.5, "centre_eV": -3.61, "lower_mark_eV": -5.0, "upper_mark_eV": -2.3}, "F 2p": {"electrons_per_atom": 5.3, "centre_eV": -6.52, "lower_mark_eV": -9.9, "upper_mark_eV": -3.7}}, "shares_within_0.3_eV_of_the_valence_band_top_percent": {"C 2p": 68, "O 2p": 27, "N 2p": 2, "F 2p": 1, "the rest": 2}, "shares_within_0.3_eV_of_the_conduction_band_bottom_percent": {"C 2p": 78, "N 2p": 16, "O 2p": 2, "the rest": 4}, "shares_of_the_highest_filled_state_percent": {"C 2p": 68, "O 2p": 28, "N 2p": 2, "F 2p": 1, "the rest": 2}, "shares_of_the_lowest_empty_state_percent": {"C 2p": 80, "N 2p": 14, "O 2p": 2, "the rest": 4}}, "ground_state": {"method": "r²SCAN+rVV10", "program": "our DFT code", "energy_above_hull_meV_per_atom": 369, "magnetic_order": "none"}, "notes_on_the_results": {"notes": ["What a shell has below the lowest energy that is counted, as in the 2s bands of N, O and F, is left out, so its count can be short. That limit may run through a band here, so the marks and centres of C 2p and H 1s may depend on it.", "The remaining notes are on the crystal's structure and ground state.", "Its volume ends 7% smaller than in the measured structure from which it began. The calculation leaves out thermal and zero-point expansion."]}, "run_times": {"this_property": ["Our DFT code, r²SCAN+rVV10 single point with density of states (36 atoms, 4×4×4 k-mesh, 567-point k-mesh for the density of states): 54 s on 16 vCPUs (AMD EPYC)."]}}